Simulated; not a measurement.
{"title": "Selective deposition: Ru(tmm)(CO)₃ [tricarbonyl(trimethylenemethane)ruthenium] on a layer of the inhibitor PhCOOH [benzoic acid] on methylated amorphous SiO₂ (a model of SiOCH), with 2.8 Si–CH₃ and 1.4 OH per nm²", "layer": {"each_molecule_binds_by": "PhCOOH + OH* → C₇H₅O₂* + H₂O", "molecules_in_the_full_cell": 1, "molecules_per_nm2": 0.7, "note": "The layer is taken as given here, whether or not it would form and last at a process's temperature."}, "notation": "A star marks what is bound to the surface, and an inhibitor's group is written as its formula in square brackets.", "series": [{"series": "Selective deposition: Ru(tmm)(CO)₃ [tricarbonyl(trimethylenemethane)ruthenium] on a layer of PhCOOH [benzoic acid] on each surface", "what_changes": "the surface"}, {"series": "Selective deposition: each precursor on a layer of PhCOOH [benzoic acid] on methylated amorphous SiO₂ (a model of SiOCH), with 2.8 Si–CH₃ and 1.4 OH per nm²", "what_changes": "the precursor"}, {"series": "Selective deposition: Ru(tmm)(CO)₃ [tricarbonyl(trimethylenemethane)ruthenium] on a layer of each inhibitor on methylated amorphous SiO₂ (a model of SiOCH), with 2.8 Si–CH₃ and 1.4 OH per nm²", "what_changes": "the inhibitor"}], "method": {"slab": "The slab was cut from a glass that the learned potential PET-MAD-S 1.6 quenched from the melt, and that r²SCAN+rVV10 relaxed to zero stress. Its lower part is held, and the cut bonds there are capped with H or OH. That potential chose which silanols to condense, and CH₃ then took the place of four of the six OH that were left. One OH lies in the open, and the other is sheltered, on a Si that also bears a CH₃. r²SCAN+rVV10 relaxed that, and found none of a learned potential's annealed forms lower. Learned potentials proposed the layer's packing. For this record DFT relaxed all but the 34 held atoms of the slab's 121 (Si₂₉C₁₁H₂₄O₅₇), in a periodic cell of 12.05 by 12.04 Å at 91° (1.45 nm²) that is 32.5 Å high.", "dft": "Plane-wave PAW DFT, with a cutoff of 540 eV (around which the plane waves fade out), the Γ point alone, Gaussian smearing of 0.01 eV and a dipole correction. Each gas is one molecule in a box, at the same cutoff. Structures were converged on r²SCAN+rVV10's own forces, to 0.05 eV/Å, or at worst 0.1, unless a doubt says otherwise, by our optimiser, in which a learned potential only chooses the next point. Each energy is then a single point with a search for lower electronic states, magnetic ones included. The values in HSE06-D3(BJ), optB88-vdW, rev-vdW-DF2 and ωB97M-V are such single points on r²SCAN+rVV10's structures, and not those methods' own minima or saddles.", "search": "The structures were proposed by the potential PET-MAD (PET-MAD-S 1.6, learned from r²SCAN without spin), with D3(BJ) added. For binding, the whole precursor was dropped on the layer from up to 32 starts, and the lowest were briefly annealed with the layer. A reaction's own start counts as bound too, unless the potential's way in to it has a hump that would hinder it. A lower start behind such a hump is noted, or listed as a reaction if it binds by over 1.8 eV. Each search's energies count from the lowest, in DFT, of a few forms of the layer alone, among them any lower one that it had itself made. These reactions were searched, unless a note says otherwise: the sort that is fastest on the clean face and up to two others, at the roomiest places that the layer leaves, and the likeliest of a few sorts of attack on the inhibitor. For each, the precursor was lowered into the layer from up to 32 starts, held with its bonds half made, and annealed. The lowest structures were climbed to saddles, or scanned along those bonds. Where the top was low, the precursor was also drawn back out by stages, to look for a higher point on its way in. DFT then converged the best path's top and its products, but didn't follow the path between them. A saddle has a negative curvature in DFT along the reacting bonds, and may have soft unstable motions besides. Where none was reached, the top is a structure that springs held, without the springs' energy, which can lie above or below the true saddle. Where the way in has a top too, the values are for the one whose free energy at 500 K is estimated to be higher, and each rate takes whichever is higher by its own method and temperature. A second learned potential also annealed some of the best structures, and its structure is used where DFT found that clearly lower. A lower pose or path, or another reaction altogether, may exist.", "warnings": "The optimiser's points go through the program's interface for dynamics, which can warn of a trajectory's energy whenever the search jumps to an unrelated structure. A real change of electronic state at a given structure shows against its single point, and is then listed as a doubt.", "states": "All of these are r²SCAN+rVV10's, unless a key names another method. An atom's number is its place in the cell, and a bonded neighbour is any atom within about 1.3 times the sum of the covalent radii, which at a saddle can be a mere contact. Energies count from the surface before the step, with any arriving gas far away. A slab's gap and edges are those of the whole thin slab at its k-points, surface states and underside included, so they aren't the material's own. The dipole is the whole cell's, and is positive where its positive end is on top. The room above a site is the mean distance to the inhibitors' nearest heavy atom from points 1.5, 3 and 4.5 Å above it, each counted up to 6 Å. Positions are those of the precursor and the atoms that hold it, with the vacuum along +z.", "rates": "Rates are by transition-state theory, from each named method's energies on r²SCAN+rVV10's structures, with a value for each temperature. The spread is the range of the methods' logarithms. rev-vdW-DF2 and optB88-vdW are close kin, so their agreement shows little. Gases are ideal, with their translation, rigid rotation, symmetry number and spin. Estimated vibrations come from a rule of ours, which turns a gas's rigid motions into soft vibrations and is fitted to calculated ones, so their prefactors are only typical ones. On 919 calculated states, most of them outside that fit, it misses the free energy's thermal part by 12% on average (about 13-fold in a rate at 280 °C), and by far more with bulky ligands, so it's shifted to match a like calculated state where there is one. For a bulky precursor that is bonded or reacting on an insulator's layer, that shift instead comes from fits of ours to how tightly its structure is held, made on about 4,000 calculated states. With each face left out in turn, they miss those states' thermal part by 5% on average (about threefold in a rate at 250 °C). They're less sure in the most crowded states, and at a top that is no saddle. Every site is taken to cover 0.2 nm², to match the calculated one, to ignore its neighbours and to trap each molecule that strikes it while it's empty. Desorption follows from that by detailed balance. “At once” marks a constant over kT/h, about 10¹³ s⁻¹, where this theory fails and no spread is given. A reaction's rate is how fast an unreacted site is converted for good, if that were its only reaction. A product can fall back until its by-product leaves, or until a further step uses it up, which is assumed to take a second. Only the time that a site spends unreacted is counted, so a rate can exceed that step's. The rate includes the wait for a molecule, so it can't exceed the collisions, and methods that all reach that limit may still differ on the barrier. Tunnelling, other conformers and a weakly bound molecule's free gliding are left out, so the spread isn't the whole error. These are single steps on an ideal face, and not rates of growth."}, "known_errors": ["This method's transition states missed our check against measurements: r²SCAN+rVV10 put 18 of 19, mostly of small molecules on silicon and metals, lower against the gas than experiments do, and was off by 0.38 eV on average (76% of their mean size, or 3.7 decades in a rate at 250 °C), and rev-vdW-DF2 by 0.30 eV (59%). A second check judged r²SCAN+rVV10's mean errors by pass marks that we fixed beforehand. Its measurements are mostly of small molecules, and its desorptions mostly of weakly bound ones, near 200 K. The 55 free-energy barriers to desorption from metals were 22% off, mostly too high, which passes, but is no better than guessing one value for all (rev-vdW-DF2 was 30% off, mostly too low, and misses). Without Au and Ag r²SCAN+rVV10's error is 32%, which would miss. The 31 on bare oxides and graphite were 18% off, which passes (rev-vdW-DF2 was 29% off, and misses). The 20 prefactors of desorption were 1.5 decades off, mostly too high, which only just passes, but is no better than guessing one value for all. The 16 free-energy barriers to a first reaction on metals were 26% off, mostly too low, which misses (rev-vdW-DF2 was 26% off, mostly too low, and misses). The 14 free-energy barriers to a layer's decomposition on metals were 51% off, mostly too high, which misses, and is no better than guessing one value for all (rev-vdW-DF2 was 50% off, and misses). The worst was four times too high, in a perfect layer that left its fragments no free site, and 3 more layers gave no value. The 10 chances that a precursor reacts at a collision were 4.2 decades off, too high in 8, which misses, and is no better than guessing one value for all (rev-vdW-DF2 was 4.0 decades off, too high in 8, and misses). About half of those references are our estimates from the dose that saturates a face, whereas the calculation is for its best site. The 12 chances that H₂ or CH₄ reacts at a collision with a metal were 1.6 decades off, too high in 12, which passes (rev-vdW-DF2 was 1.0 decades off, too high in 10, and passes). The 43 full layers' densities were 27% off, which misses. On metals the outcome was right for 42 of 43 molecules that react on heating, and 18 of 27 that leave whole, which misses. Another 5 of its slowest cases hadn't ended. No rate was checked for a precursor of Mo, Ru or Hf, on a native oxide, or for any precursor on a layer.", "The layer is one packing in a small periodic cell, on an ideal slab, and a missing molecule repeats in every cell. A real layer has a range of gaps, and boundaries and dirt, and can spread aside to make room. A co-reactant can also change it, as by hydrolysing a silane's remaining ligands. So these numbers don't say whether a real film grows. No barrier in a layer has been checked against a measurement.", "Forty cases on layers were searched again, from another seed and with twice the effort. In r²SCAN+rVV10, 76 bound states moved by 0.06 eV on average (5% of the binding), and three were lower by 0.2 to 0.9 eV. 126 reactions' tops moved by 0.15 eV (13% of their mean distance from the gas's level): 12 were lower by 0.2 to 1.3 eV, and 14 higher by 0.2 to 1.0. So the fastest rate at 250 °C moved over a hundredfold on 17 of 75 faces. Both searches share their potentials and their rules for sites, and can miss the same path.", "Outside the rates, energies are electronic ones, extrapolated to no smearing, with no zero-point, thermal or entropy terms and no spin–orbit coupling. They hold for this slab and coverage, and the slab's size wasn't varied for this case.", "These are calculated steps on ideal slabs, and no forecast of whether or where a film grows, even where the methods agree. A rule that we built on such steps called 22 of 50 published cases of selective deposition rightly (44%), where always saying “no selectivity” gets 25.", "The SiOCH slab may not be in its lowest form. "], "doubts": ["This is one patch of 1.5 nm² of one glass, whose sites differ from each other and from other patches'. It has strained small rings, and hollows about 5 Å deep. Its methyls are all on top, where a real low-k film also has them inside, and often pores."], "on_the_full_layer": {"the_layer_alone": {"room_above_the_roomiest_site_Å": 6.0, "gap_eV": {"r²SCAN+rVV10": 4.41, "HSE06-D3(BJ)": 5.2}, "band_edges_from_the_vacuum_eV": {"r²SCAN+rVV10": {"highest_filled": -6.69, "lowest_empty": -2.28}, "HSE06-D3(BJ)": {"highest_filled": -7.11, "lowest_empty": -1.91}}, "dipole_e_Å": 0.22}, "binding": {"value": {"quantity": "adsorption energy of the whole precursor, which is negative where it binds", "eV": {"r²SCAN+rVV10": -0.6, "HSE06-D3(BJ)": -0.68, "optB88-vdW": -0.8, "rev-vdW-DF2": -0.55, "ωB97M-V": -0.65}, "agreement": "The slab's 5 methods with dispersion agree on the sign, and span 0.25 eV, or 42% of r²SCAN+rVV10's value."}, "held_by": "no bond or hydrogen bond, going by distances", "shortest_distances_Å": {"its H to the face's Si": 2.93}, "height_of_its_Ru_above_the_undisturbed_layer's_highest_heavy_atom_Å": -0.6, "bader_charge_of_the_bound_molecule_e": -0.01}, "reactions": [{"sort": "addition of the face's O–H to its tmm ligand and its Ru", "equation": "O–H* + Ru(tmm)(CO)₃ → O–Ru(CO)₃(tmm·H)*"}, {"sort": "loss of its CO to the gas", "equation": "Ru(tmm)(CO)₃ → Ru(tmm)(CO)₂* + CO", "outcome": "DFT converged a saddle, which in the learned potential leads from the whole precursor to the products. On the way in between the inhibitors, the potential found no hump that lay above both its own top of the reaction and a level 1.1 eV under the gas.", "values": [{"quantity": "energy of the saddle, from the layer and the gas apart", "eV": {"r²SCAN+rVV10": 1.11, "HSE06-D3(BJ)": 1.07, "optB88-vdW": 0.81, "rev-vdW-DF2": 1.16, "ωB97M-V": 0.9}, "agreement": "The slab's 5 methods with dispersion agree on the sign, and span 0.35 eV, or 32% of r²SCAN+rVV10's value."}, {"quantity": "barrier, from the bound precursor to the saddle", "eV": {"r²SCAN+rVV10": 1.71, "HSE06-D3(BJ)": 1.75, "optB88-vdW": 1.61, "rev-vdW-DF2": 1.71, "ωB97M-V": 1.55}, "agreement": "The slab's 5 methods with dispersion span 0.20 eV, or 12% of r²SCAN+rVV10's value."}, {"quantity": "that top less the same reaction's on the clean face, each from its own reactants apart, in its own cell and at its own best site, which needn't be the same one", "eV": {"r²SCAN+rVV10": -0.09, "HSE06-D3(BJ)": -0.09, "optB88-vdW": -0.13, "rev-vdW-DF2": -0.04, "ωB97M-V": -0.22}, "agreement": "The slab's 5 methods with dispersion agree on the sign, and span 0.18 eV, about a value near zero."}, {"quantity": "reaction energy with all the products on the surface, from the layer and the gas apart", "eV": {"r²SCAN+rVV10": 0.76, "HSE06-D3(BJ)": 0.63, "optB88-vdW": 0.42, "rev-vdW-DF2": 0.83, "ωB97M-V": 0.39}, "agreement": "The slab's 5 methods with dispersion agree on the sign, and span 0.44 eV, or 58% of r²SCAN+rVV10's value."}, {"quantity": "reaction energy with its last product in the gas, from the layer and the gas apart", "eV": {"r²SCAN+rVV10": 1.08, "HSE06-D3(BJ)": 1.01, "optB88-vdW": 0.88, "rev-vdW-DF2": 1.15, "ωB97M-V": 0.74}, "agreement": "The slab's 5 methods with dispersion agree on the sign, and span 0.41 eV, or 38% of r²SCAN+rVV10's value."}], "states": [{"state": "the reaction's top", "energy_eV": 1.11, "lengths_Å": {"Ru122–O80": 2.73, "Ru122–C133": 2.82}, "height_of_its_Ru_above_the_undisturbed_layer's_highest_heavy_atom_Å": -1.2, "bonded_neighbours_Å": {"O80": "Si75 1.63, Si79 1.66", "Ru122": "C135 1.88, C137 1.88, C124 2.07, C126 2.13, C125 2.26, C123 2.28", "C133": "O134 1.13"}, "bader_charges_e": {"O80": -1.67, "Ru122": 0.87, "C133": 1.15}, "gap_eV": {"r²SCAN+rVV10": 2.99, "HSE06-D3(BJ)": 3.87}, "dipole_e_Å": -0.07}, {"state": "the products on the surface", "energy_eV": 0.76, "lengths_Å": {"Ru122–O80": 2.32, "Ru122–C133": 7.78}, "height_of_its_Ru_above_the_undisturbed_layer's_highest_heavy_atom_Å": -1.6, "bonded_neighbours_Å": {"O80": "Si75 1.64, Si79 1.69, Ru122 2.32", "Ru122": "C137 1.87, C135 1.88, C124 2.07, C126 2.15, C125 2.25, C123 2.25, O80 2.32", "C133": "O134 1.13"}, "bader_charges_e": {"O80": -1.65, "Ru122": 0.89, "C133": 1.22}, "gap_eV": {"r²SCAN+rVV10": 3.17, "HSE06-D3(BJ)": 4.07}, "dipole_e_Å": -0.18}, {"state": "the surface without what leaves", "energy_eV": 1.08, "lengths_Å": {"Ru122–O80": 2.34}, "height_of_its_Ru_above_the_undisturbed_layer's_highest_heavy_atom_Å": -1.6, "bonded_neighbours_Å": {"O80": "Si75 1.64, Si79 1.69, Ru122 2.34", "Ru122": "C135 1.88, C137 1.88, C124 2.06, C126 2.14, C125 2.24, C123 2.27, O80 2.34"}, "bader_charges_e": {"O80": -1.65, "Ru122": 0.88}, "gap_eV": {"r²SCAN+rVV10": 3.07, "HSE06-D3(BJ)": 3.94}, "dipole_e_Å": -0.12}], "positions_Å": {"the reaction's top": "Si75 1.13 8.46 14.36; Si79 -0.75 6.43 14.91; O80 0.07 7.79 15.40; Ru122 0.11 8.25 18.09; C123 1.65 9.91 18.30; C124 0.29 10.28 18.47; C125 -0.55 10.27 17.32; C126 -0.33 9.66 19.62; H127 2.28 9.81 19.18; H128 2.15 10.15 17.37; H129 -1.61 10.45 17.43; H130 -0.11 10.49 16.35; H131 -1.39 9.82 19.79; H132 0.26 9.54 20.52; C133 2.53 7.27 17.04; O134 3.51 7.00 17.55; C135 0.82 6.97 19.27; O136 1.19 6.29 20.13; C137 -1.61 7.47 18.08; O138 -2.69 7.09 18.20"}}, {"sort": "an attack at a lone pair of the inhibitor's O", "equation": "[C₇H₅O₂]* + Ru(tmm)(CO)₃ → [C₇H₅O₂]Ru(tmm)(CO)₂* + CO", "outcome": "DFT converged a saddle. On the way in between the inhibitors, the potential found no hump that lay above both its own top of the reaction and a level 1.1 eV under the gas.", "doubts": ["Its by-product was started where a simple model of dispersion holds it well, so it may bind more strongly elsewhere on the surface.", "Some of these results are doubtful; see the notes after them."], "values": [{"quantity": "energy of the saddle, from the layer and the gas apart", "eV": {"r²SCAN+rVV10": 1.35, "HSE06-D3(BJ)": 1.27, "optB88-vdW": 1.03, "rev-vdW-DF2": 1.36, "ωB97M-V": 1.15}, "agreement": "The slab's 5 methods with dispersion agree on the sign, and span 0.33 eV, or 24% of r²SCAN+rVV10's value."}, {"quantity": "barrier, from the bound precursor to the saddle", "eV": {"r²SCAN+rVV10": 1.95, "HSE06-D3(BJ)": 1.95, "optB88-vdW": 1.84, "rev-vdW-DF2": 1.91, "ωB97M-V": 1.81}, "agreement": "The slab's 5 methods with dispersion span 0.14 eV, or 7% of r²SCAN+rVV10's value."}, {"quantity": "reaction energy with all the products on the surface, from the layer and the gas apart", "eV": {"r²SCAN+rVV10": 0.86, "HSE06-D3(BJ)": 0.69, "optB88-vdW": 0.48, "rev-vdW-DF2": 0.85, "ωB97M-V": 0.57}, "agreement": "The slab's 5 methods with dispersion agree on the sign, and span 0.38 eV, or 44% of r²SCAN+rVV10's value."}, {"quantity": "reaction energy with its last product in the gas, from the layer and the gas apart", "eV": {"r²SCAN+rVV10": 1.08, "HSE06-D3(BJ)": 0.95, "optB88-vdW": 0.8, "rev-vdW-DF2": 1.06, "ωB97M-V": 0.81}, "agreement": "The slab's 5 methods with dispersion agree on the sign, and span 0.28 eV, or 26% of r²SCAN+rVV10's value."}], "states": [{"state": "the reaction's top", "energy_eV": 1.35, "lengths_Å": {"Ru122–O110": 2.66, "Ru122–C133": 2.83}, "height_of_its_Ru_above_the_undisturbed_layer's_highest_heavy_atom_Å": 0.1, "bonded_neighbours_Å": {"O110": "C109 1.21", "Ru122": "C135 1.88, C137 1.88, C124 2.07, C126 2.13, C123 2.27, C125 2.28", "C133": "O134 1.13"}, "bader_charges_e": {"O110": -1.23, "Ru122": 0.89, "C133": 1.17}, "gap_eV": {"r²SCAN+rVV10": 2.6, "HSE06-D3(BJ)": 3.48}, "dipole_e_Å": -0.58}, {"state": "the products on the surface", "energy_eV": 0.86, "lengths_Å": {"Ru122–O110": 2.23, "Ru122–C133": 9.17}, "height_of_its_Ru_above_the_undisturbed_layer's_highest_heavy_atom_Å": -0.4, "bonded_neighbours_Å": {"O110": "C109 1.22, Ru122 2.23", "Ru122": "C137 1.87, C135 1.88, C124 2.07, C126 2.15, C125 2.25, C123 2.27, O110 2.23", "C133": "O134 1.13"}, "bader_charges_e": {"O110": -1.24, "Ru122": 0.93, "C133": 1.2}, "gap_eV": {"r²SCAN+rVV10": 2.62, "HSE06-D3(BJ)": 3.53}, "dipole_e_Å": -0.57}, {"state": "the surface without what leaves", "energy_eV": 1.08, "lengths_Å": {"Ru122–O110": 2.23}, "height_of_its_Ru_above_the_undisturbed_layer's_highest_heavy_atom_Å": -0.4, "bonded_neighbours_Å": {"O110": "C109 1.22, Ru122 2.23", "Ru122": "C137 1.87, C135 1.88, C124 2.07, C126 2.15, C125 2.25, C123 2.27, O110 2.23"}, "bader_charges_e": {"O110": -1.23, "Ru122": 0.93}, "gap_eV": {"r²SCAN+rVV10": 2.62, "HSE06-D3(BJ)": 3.53}, "dipole_e_Å": -0.53}], "notes_on_the_results": {"doubts": ["Its saddle wasn't followed down to the reactants and the products."]}}], "rates": {"celsius": [150, 250, 350], "gas_pressure_Pa": 10, "log10_collisions_with_a_site_per_second": [4.2, 4.2, 4.1], "the_whole_molecule": {"vibrations": "estimated", "entropy_of_adsorption_J_per_mol_K_at_250_C_and_1_bar": -184, "desorption": {"log10_prefactor_per_second_at_250_C": 17.6, "arrhenius_activation_energy_eV_at_250_C": {"r²SCAN+rVV10": 0.49, "optB88-vdW": 0.69, "HSE06-D3(BJ)": 0.57, "ωB97M-V": 0.54}, "log10_rate_constant_per_second": {"r²SCAN+rVV10": [11.7, 12.9, "at once"], "rev-vdW-DF2": [12.4, "at once", "at once"], "optB88-vdW": [9.3, 10.9, 12.0], "HSE06-D3(BJ)": [10.7, 12.1, 12.9], "ωB97M-V": [11.1, 12.3, "at once"], "spread": [3.1, null, null]}}, "log10_share_of_sites_taken_if_it_did_not_react": {"r²SCAN+rVV10": [-7.5, -8.7, -9.5], "rev-vdW-DF2": [-8.2, -9.2, -9.9], "optB88-vdW": [-5.1, -6.8, -7.9], "HSE06-D3(BJ)": [-6.5, -7.9, -8.8], "ωB97M-V": [-6.9, -8.2, -9.0], "spread": [3.1, 2.4, 2.0]}}, "reactions": [{"equation": "O–H* + Ru(tmm)(CO)₃ → O–Ru(CO)₃(tmm·H)*"}, {"equation": "Ru(tmm)(CO)₃ → Ru(tmm)(CO)₂* + CO", "vibrations": "estimated", "over_its_transition_state_from_the_bound_molecule": {"log10_prefactor_per_second_at_250_C": 13.4, "arrhenius_activation_energy_eV_at_250_C": {"r²SCAN+rVV10": 1.68, "rev-vdW-DF2": 1.68, "optB88-vdW": 1.59, "HSE06-D3(BJ)": 1.72, "ωB97M-V": 1.52}, "log10_rate_constant_per_second": {"r²SCAN+rVV10": [-6.6, -2.8, -0.2], "rev-vdW-DF2": [-6.7, -2.9, -0.3], "optB88-vdW": [-5.5, -1.9, 0.5], "HSE06-D3(BJ)": [-7.2, -3.2, -0.6], "ωB97M-V": [-4.8, -1.3, 1.0], "spread": [2.4, 1.9, 1.6]}}, "log10_reverse_rate_constant_per_second": {"r²SCAN+rVV10": [8.3, 9.1, 9.6], "rev-vdW-DF2": [8.5, 9.2, 9.7], "optB88-vdW": [7.8, 8.7, 9.3], "HSE06-D3(BJ)": [7.3, 8.2, 8.9], "ωB97M-V": [6.5, 7.6, 8.3], "spread": [2.0, 1.6, 1.4]}, "desorption_of_its_by_product": {"log10_prefactor_per_second_at_250_C": 14.9, "arrhenius_activation_energy_eV_at_250_C": {"r²SCAN+rVV10": 0.23, "rev-vdW-DF2": 0.22, "optB88-vdW": 0.36, "HSE06-D3(BJ)": 0.28, "ωB97M-V": 0.25}, "log10_rate_constant_per_second": {"r²SCAN+rVV10": [12.2, 12.7, 13.0], "rev-vdW-DF2": [12.2, 12.7, 13.1], "optB88-vdW": [10.6, 11.4, 12.0], "HSE06-D3(BJ)": [11.5, 12.2, 12.6], "ωB97M-V": [11.9, 12.5, 12.9], "spread": [1.6, 1.3, 1.1]}}, "log10_chance_that_a_colliding_molecule_reacts_before_it_leaves": {"r²SCAN+rVV10": [-18.4, -15.7, -13.8], "rev-vdW-DF2": [-19.1, -16.3, -14.3], "optB88-vdW": [-14.9, -12.9, -11.4], "HSE06-D3(BJ)": [-17.9, -15.3, -13.5], "ωB97M-V": [-15.9, -13.7, -12.1], "spread": [4.2, 3.4, 2.9]}, "log10_rate_per_site_per_second_if_it_were_the_only_reaction": {"r²SCAN+rVV10": [-14.2, -11.5, -9.7], "rev-vdW-DF2": [-14.9, -12.1, -10.2], "optB88-vdW": [-10.7, -8.7, -7.3], "HSE06-D3(BJ)": [-13.7, -11.1, -9.4], "ωB97M-V": [-11.7, -9.5, -8.0], "spread": [4.2, 3.4, 2.9]}}, {"equation": "[C₇H₅O₂]* + Ru(tmm)(CO)₃ → [C₇H₅O₂]Ru(tmm)(CO)₂* + CO, where the inhibitor's group is in square brackets", "vibrations": "estimated", "over_its_transition_state_from_the_bound_molecule": {"log10_prefactor_per_second_at_250_C": 13.5, "log10_rate_constant_per_second": {"r²SCAN+rVV10": [-9.4, -5.1, -2.1], "rev-vdW-DF2": [-8.9, -4.6, -1.7], "optB88-vdW": [-8.0, -3.9, -1.1], "HSE06-D3(BJ)": [-9.4, -5.1, -2.1], "ωB97M-V": [-7.7, -3.7, -0.9], "spread": [1.7, 1.4, 1.2]}}, "log10_rate_per_site_per_second_if_it_were_the_only_reaction": {"r²SCAN+rVV10": [-17.0, -13.8, -11.6], "rev-vdW-DF2": [-17.1, -13.8, -11.6], "optB88-vdW": [-13.2, -10.7, -9.0], "HSE06-D3(BJ)": [-16.0, -13.0, -10.9], "ωB97M-V": [-14.6, -11.8, -9.9], "spread": [3.9, 3.1, 2.6]}}]}}, "run_times": ["annealing of the layer with the learned potential PET-MAD and D3(BJ) (121 atoms): 366 s on 16 vCPUs (AMD EPYC).", "search for the precursor's poses on the layer with the learned potential PET-MAD and D3(BJ) (138 atoms): 977 s on 16 vCPUs (AMD EPYC).", "search for the precursor's reaction in the layer with the learned potential PET-MAD and D3(BJ), 3 runs (138 atoms): 2,390 to 3,085 s each on 16 vCPUs (AMD EPYC, Intel Xeon).", "r²SCAN+rVV10 relaxation of a molecule in the DFT code, with the learned potential PET-MAD choosing the steps, 2 runs (2 to 17 atoms): 14 to 42 s each on 8 vCPUs (AMD EPYC).", "r²SCAN+rVV10 single point of a molecule in the DFT code, with a search for lower electronic states, 2 runs (2 to 17 atoms): 18 to 45 s each on 8 vCPUs (AMD EPYC).", "r²SCAN+rVV10 relaxation, with the learned potential PET-MAD choosing the steps, 12 runs (121 to 138 atoms): 41 to 214 s each on 16 vCPUs (AMD EPYC, Intel Xeon).", "anneals by molecular dynamics, and relaxations with a learned potential, and not DFT, 5 runs (138 atoms): 145 to 167 s each on one shared H100.", "r²SCAN+rVV10 single point, with a search for lower electronic states, 11 runs (121 to 138 atoms): 105 to 371 s each on 16 vCPUs (AMD EPYC, Intel Xeon).", "r²SCAN+rVV10 search for a saddle in the DFT code, with the learned potential PET-MAD choosing the steps, 6 runs (138 atoms): 197 to 546 s each on 16 vCPUs (AMD EPYC, Intel Xeon).", "rev-vdW-DF2 single point, with a search for lower electronic states, 2 runs (121 to 138 atoms): 78 to 133 s each on 16 vCPUs (Intel Xeon).", "optB88-vdW single point, with a search for lower electronic states, 2 runs (121 to 138 atoms): 50 to 148 s each on 16 vCPUs (AMD EPYC, Intel Xeon).", "HSE06-D3(BJ) single point, with a search for lower electronic states, 2 runs (121 to 138 atoms): 219 to 228 s each on 16 vCPUs (AMD EPYC).", "ωB97M-V single point, with a search for lower electronic states, 2 runs (121 to 138 atoms): 722 to 782 s each on 16 vCPUs (AMD EPYC).", "rev-vdW-DF2 single point of a molecule in the DFT code, with a search for lower electronic states, 2 runs (2 to 17 atoms): 12 to 36 s each on 8 vCPUs (AMD EPYC).", "optB88-vdW single point of a molecule in the DFT code, with a search for lower electronic states, 2 runs (2 to 17 atoms): 10 to 38 s each on 8 vCPUs (AMD EPYC).", "HSE06-D3(BJ) single point of a molecule in the DFT code, with a search for lower electronic states (17 atoms): 16 s on one H200.", "ωB97M-V single point of a molecule in the DFT code, with a search for lower electronic states (17 atoms): 24 s on one H200.", "HSE06-D3(BJ) single point of a molecule in the DFT code, with a search for lower electronic states (2 atoms): 11 s on 8 vCPUs (AMD EPYC).", "ωB97M-V single point of a molecule in the DFT code, with a search for lower electronic states (2 atoms): 28 s on 8 vCPUs (AMD EPYC).", "rev-vdW-DF2 single points on 9 structures in the DFT code, with a search for lower electronic states (138 atoms): 428 s on 16 vCPUs (AMD EPYC).", "optB88-vdW single points on 9 structures in the DFT code, with a search for lower electronic states (138 atoms): 2,823 s on 16 vCPUs (Intel Xeon).", "HSE06-D3(BJ) single points on 9 structures in the DFT code, with a search for lower electronic states (138 atoms): 6,631 s on 16 vCPUs (Intel Xeon).", "ωB97M-V single points on 9 structures in the DFT code, with a search for lower electronic states (138 atoms): 16,125 s on 16 vCPUs (Intel Xeon)."]}